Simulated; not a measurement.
{"formula": "Ag2PS3", "space_group": "P2_12_12_1", "property": "electric field gradients and quadrupole couplings", "method": {"name": "r²SCAN", "program": "dft", "known_error": "In our tests on 74 crystals, 83 quadrupole couplings of various elements lay typically 10% from the measured ones, and within 25% four times in five, though small ones can be far off."}, "notes": ["The gradients are for atoms at rest. Vzz is the tensor's principal value of largest size. A coupling is the size of eQVzz/h, for the isotope's tabulated quadrupole moment Q (Stone, IAEA, INDC(NDS)-0833, 2021). A site's number counts its element's sites in the structure's order.", "The remaining notes are on the crystal's structure and ground state.", "r²SCAN puts Cu's and Ag's filled d levels too high, so such a compound's gap is typically 0.6 to 1.1 eV too narrow, and can close."], "caution": "Some of these results are doubtful; see the notes after them.", "values": {"sites": {"Ag1": {"Vzz_1e21_V_per_m2": 7.3, "asymmetry": 0.28}, "Ag2": {"Vzz_1e21_V_per_m2": -11.0, "asymmetry": 0.66}, "Ag3": {"Vzz_1e21_V_per_m2": -11.6, "asymmetry": 0.72}, "Ag4": {"Vzz_1e21_V_per_m2": 6.5, "asymmetry": 0.39}, "P1": {"Vzz_1e21_V_per_m2": 1.16, "asymmetry": 0.95}, "P2": {"Vzz_1e21_V_per_m2": -0.82, "asymmetry": 0.82}, "S1": {"Vzz_1e21_V_per_m2": 16.3, "asymmetry": 0.08, "Vzz_axis": "towards a neighbouring P", "isotope": "33S", "quadrupole_coupling_size_MHz": 27.3, "highest_NQR_line_MHz": 13.7}, "S2": {"Vzz_1e21_V_per_m2": 17.0, "asymmetry": 0.28, "Vzz_axis": "towards a neighbouring P", "isotope": "33S", "quadrupole_coupling_size_MHz": 28.5, "highest_NQR_line_MHz": 14.4}, "S3": {"Vzz_1e21_V_per_m2": 17.5, "asymmetry": 0.13, "Vzz_axis": "towards a neighbouring P", "isotope": "33S", "quadrupole_coupling_size_MHz": 29.3, "highest_NQR_line_MHz": 14.7}, "S4": {"Vzz_1e21_V_per_m2": 17.3, "asymmetry": 0.39, "Vzz_axis": "towards a neighbouring P", "isotope": "33S", "quadrupole_coupling_size_MHz": 29.1, "highest_NQR_line_MHz": 14.9}, "S5": {"Vzz_1e21_V_per_m2": 16.9, "asymmetry": 0.55, "Vzz_axis": "towards a neighbouring P", "isotope": "33S", "quadrupole_coupling_size_MHz": 28.4, "highest_NQR_line_MHz": 14.9}, "S6": {"Vzz_1e21_V_per_m2": 16.8, "asymmetry": 0.13, "Vzz_axis": "towards a neighbouring P", "isotope": "33S", "quadrupole_coupling_size_MHz": 28.2, "highest_NQR_line_MHz": 14.1}}}, "structure": {"cell": {"a": 6.293, "b": 11.113, "c": 14.146}, "sites": [["Ag", "4a", -0.0275, 0.1884, 0.3877], ["Ag", "4a", 0.0849, 0.1438, 0.6091], ["Ag", "4a", 0.0944, 0.8768, 0.6363], ["Ag", "4a", 0.2108, 0.7934, 0.3769], ["P", "4a", 0.0692, 0.5025, 0.4581], ["P", "4a", 0.1124, 0.4702, 0.2984], ["S", "4a", 0.086, 0.166, 0.0341], ["S", "4a", 0.1056, 0.8628, 0.991], ["S", "4a", 0.139, 0.4868, 0.0156], ["S", "4a", 0.1809, 0.9685, 0.2606], ["S", "4a", 0.2164, 0.3845, 0.7511], ["S", "4a", 0.235, 0.6904, 0.7872]], "relaxed_in": "r²SCAN", "starting_structure": "a measured one from the Crystallography Open Database"}, "ground_state": {"method": "r²SCAN", "program": "dft", "energy_above_hull_meV_per_atom": 0, "magnetic_order": "none"}, "notes_on_the_results": {"notes": ["By Löwdin's projections, S2's p orbital along the axis of Vzz holds 1.20 electrons, and the two across it 1.73 each on average; S3's p orbital along the axis of Vzz holds 1.18 electrons, and the two across it 1.74 each on average; S4's p orbital along the axis of Vzz holds 1.18 electrons, and the two across it 1.74 each on average. These counts move charge from anions to cations, so they compare only between sites with like neighbours, and to about 0.03 electron. In our tests such counts followed large changes of a gradient, but not always those of about 10%.", "Where the asymmetry is near 1, Vzz's sign and axis say little."]}, "run_times": {"this_property": ["r²SCAN single point with electric field gradients (48 atoms, 54 k-points): 54 s on 16 vCPUs (AMD EPYC).", "r²SCAN single point (48 atoms, 54 k-points): 87 s on 16 vCPUs (AMD EPYC).", "Together these used 38 vCPU-minutes."]}}